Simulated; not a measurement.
{"formula": "KCu2SnF8", "space_group": "P-1", "property": "band gap", "method": {"name": "HSE06, without phonons or spin–orbit coupling", "program": "dft", "known_error": "In our tests on 44 magnetic insulators of 3d metals, HSE06 missed the measured gap, mostly an edge of absorption, by 0.7 eV on average, and was usually too wide."}, "notes": ["The least direct gap is taken within one spin.", "HSE06 with spin–orbit coupling isn't set up here for magnets.", "Spin–orbit coupling, which is left out, may change this gap.", "Coordinates of k are in the reciprocal axes of the conventional cell.", "The remaining notes are on the crystal's structure and ground state.", "Without a U, r²SCAN can turn an insulating oxide or halide with moments into a metal.", "r²SCAN can give a metal moments that are too large, or that the real one lacks, and can choose the wrong order."], "caution": "The crystal's structure or ground state is in some doubt; see the notes after the results.", "values": {"band_gap_eV": 0.43, "gap_type": "indirect", "valence_top_at": "zone-boundary point k = (0.5, 0, 0)", "conduction_bottom_at": "zone-boundary point k = (0.5, 0.5, 0)", "least_direct_gap_eV": 0.5, "least_direct_gap_at": "zone-boundary point k = (0.5, 0.5, 0)", "band_gap_with_spin_orbit_eV": null, "sizes_of_the_largest_moments_within_atomic_spheres_μB": {"Cu": 0.43}}, "structure": {"cell": {"a": 4.799, "b": 5.262, "c": 7.504, "alpha": 75.44, "beta": 79.47, "gamma": 81.05}, "sites": [["K", "1a", 0, 0, 0], ["Cu", "2i", 0.4311, 0.4757, 0.2125], ["Sn", "1b", 0, 0, 0.5], ["F", "2i", 0.1471, 0.7558, 0.7173], ["F", "2i", 0.2207, 0.7875, 0.3254], ["F", "2i", 0.306, 0.2328, 0.4537], ["F", "2i", 0.4365, 0.2747, 1.0147]], "relaxed_in": "r²SCAN", "starting_structure": "a calculated one from the Alexandria database"}, "ground_state": {"method": "r²SCAN", "program": "dft", "energy_above_hull_meV_per_atom": 88, "band_gap_eV": 0.0, "band_gap_with_spin_orbit_eV": 0.0, "magnetic_order": "ferromagnetic", "kind_of_order_is_decided_in_this_method": false}, "notes_on_the_results": {"notes": ["Both edges belong to the minority spin.", "The remaining notes are on the crystal's structure and ground state.", "The magnetic order is undecided, since the lowest states are too close to rank with confidence.", "The ground state's Fermi level lies about 0.2 eV above a gap of about 1.0 eV, with 1 electron between them for every 12 atoms, and about 0.2 eV below a gap of about 0.6 eV, with 1 hole between them for every 12 atoms."]}, "run_times": {"this_property": ["HSE06 single point with band energies, 3 runs (12 atoms, 90 k-points, spin-polarised): from 98 s to 2.1 min (both of those: bands at 6 k-points) on 16 vCPUs (Intel Xeon), summing to 5.4 min.", "PBEsol+U single point, 2 runs (12 atoms, 18 k-points, spin-polarised): 8 to 10 s each on 4 vCPUs (Intel Xeon).", "PBEsol+U search for the lowest filling of the orbitals (12 atoms, 18 k-points, spin-polarised, light settings): 36 s on 4 vCPUs (Intel Xeon).", "Together these used 90 vCPU-minutes."]}}